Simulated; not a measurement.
{"formula": "Ba3Sr5Cu5Co3O24", "space_group": "P1", "property": "band gap", "method": {"name": "HSE06, without phonons or spin–orbit coupling", "program": "dft", "known_error": "In our tests HSE06 left no gap in two magnets that are measured to have one of about 1 eV or more."}, "notes": ["The calculation keeps the crystal's symmetry, so it could miss a gap that needs orbitals or charges to order, or atoms to pair.", "The remaining notes are on the crystal's structure and ground state.", "r²SCAN+U can choose the wrong magnetic order, or give one to a crystal that really has none."], "caution": "Some of these results are doubtful; see the notes after them.", "structure": {"cell": {"a": 7.763, "b": 7.752, "c": 7.747, "alpha": 89.95, "beta": 89.97, "gamma": 89.99}, "sites": [["Ba", "1a", 0, 0, 0], ["Ba", "1a", 0.0003, 0.4957, 1.0002], ["Ba", "1a", 0.4938, 0.4958, 1.0001], ["Sr", "1a", 0.0037, 0.0014, 0.4949], ["Sr", "1a", 0.0025, 0.4946, 0.495], ["Sr", "1a", 0.4909, 0.0009, 0.4948], ["Sr", "1a", 0.4904, 0.4941, 0.4944], ["Sr", "1a", 0.4916, 0.0013, 0.0019], ["Cu", "1a", 0.2466, 0.2473, 0.7461], ["Cu", "1a", 0.2465, 0.7485, 0.2499], ["Cu", "1a", 0.2473, 0.2473, 0.2495], ["Cu", "1a", 0.2482, 0.7485, 0.7467], ["Cu", "1a", 0.7462, 0.2477, 0.2485], ["Co", "1a", 0.7427, 0.2467, 0.742], ["Co", "1a", 0.7459, 0.7494, 0.7425], ["Co", "1a", 0.7429, 0.7501, 0.2513], ["O", "1a", 0.2495, 0.246, 0.4974], ["O", "1a", 0.2476, 0.4975, 0.2605], ["O", "1a", 0.2479, 0.5, 0.734], ["O", "1a", 0.249, 0.7503, 0.5001], ["O", "1a", 0.2517, 0.9958, 0.7383], ["O", "1a", 0.2521, 0.9983, 0.2561], ["O", "1a", 0.253, 0.2415, 0.9982], ["O", "1a", 0.2533, 0.7548, 0.9962], ["O", "1a", 0.4975, 0.2429, 0.2551], ["O", "1a", 0.4949, 0.7513, 0.2542], ["O", "1a", 0.4951, 0.2437, 0.7419], ["O", "1a", 0.5138, 0.7519, 0.7436], ["O", "1a", 0.7426, 0.2437, 0.9913], ["O", "1a", 0.7439, 0.7514, 0.0135], ["O", "1a", 0.7431, 0.9943, 0.2533], ["O", "1a", 0.7448, 0.0097, 0.7422], ["O", "1a", 0.7451, 0.2468, 0.5006], ["O", "1a", 0.7451, 0.4849, 0.74], ["O", "1a", 0.746, 0.5026, 0.2566], ["O", "1a", 0.7446, 0.7493, 0.4864], ["O", "1a", 0.9786, 0.7479, 0.7394], ["O", "1a", 0.999, 0.2475, 0.7377], ["O", "1a", 0.996, 0.2471, 0.2604], ["O", "1a", 0.9988, 0.7489, 0.2587]], "relaxed_in": "r²SCAN+U (U = 2.3 eV on Co)", "starting_structure": "a calculated one from the Materials Project"}, "values": {"band_gap_eV": 0.0, "sizes_of_the_largest_moments_within_atomic_spheres_μB": {"Co": 2.76, "Cu": 0.78, "O": 0.65}}, "ground_state": {"method": "r²SCAN+U", "program": "dft", "energy_above_hull_meV_per_atom": 147, "band_gap_eV": 0.0, "magnetic_order": "antiferromagnetic"}, "notes_on_the_results": {"notes": ["Those differ slightly, which adds to the error of any difference between the runs, and can by itself fail a check.", "HSE06's run for the gap ends with other moments than the ground state's: the moment on one Cu goes from 0.03 to 0.75 μB.", "The remaining notes are on the crystal's structure and ground state.", "The crystal comes out as a metal with its U, which suits insulators: a U favours moments, and an order of charges or orbitals that would open a gap can be missed."]}, "run_times": {"this_property": ["HSE06 single point with band energies, 2 runs (80 atoms, 9 k-points, bands at 3 k-points, spin-polarised): 18 to 27 min each on 32 vCPUs (Intel Xeon).", "PBEsol+U single point, 5 runs (80 atoms, 4 k-points, spin-polarised): 24 s to 2.2 min each on 16 vCPUs, summing to 5.0 min.", "PBEsol+U search for the lowest filling of the orbitals (80 atoms, 4 k-points, spin-polarised, light settings): 42 min on 16 vCPUs (Intel Xeon).", "PBEsol+U single point (80 atoms, 4 k-points, spin-polarised): 6.9 min on 16 vCPUs (Intel Xeon).", "Together these used 39 vCPU-hours."]}}